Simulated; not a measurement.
{"film": "silicon-rich hydrogenated amorphous silicon nitride (SiN:H) with 13% H", "guest": "La", "method": "Plane-wave PAW DFT in our DFT code, at Γ, in fixed periodic cells with one added atom of the guest. Many starts were proposed by a learned potential, and r²SCAN found every structure here, with a cutoff of 330 eV, coarse grids and a held total spin. Energies are single points at those structures, with a free spin and the program's search for lower electronic states, in r²SCAN, r²SCAN+rVV10 and PBEsol at 570 eV, and in HSE06 and DD-PBE0 at 510 eV. (The cutoffs are smooth, and the program's warnings quote their upper ends, 10% higher.) Another method may prefer another site, spin or path than r²SCAN's. DD-PBE0 is PBE0 with 1/ε∞ of exact exchange, here 0.25. A full shell with a wide gap was tested for a magnetic state only in r²SCAN. There is no spin–orbit coupling, and no thermal or zero-point term. A cell's highest filled and lowest empty Kohn–Sham levels are given where they lie at the guest, shifted for its images, which can put them outside the gap.", "cells": "The film is modelled by 5 periodic cells, with no surface, which were chosen from 12 for a low energy and a wide gap. Each was built from chosen groups, with no dangling bond, by Wooten, Winer and Weaire's bond switching on our own rough springs, at a chosen 2.6 g/cm³, so its chemistry is assumed, and a deposited film has more defects. The learned potential PET-MAD-S 1.6 then relaxed each, with or without a brief anneal, and kept whichever of 50 or more local disturbances lowered it, and r²SCAN+rVV10 relaxed it to zero stress. This record uses 2 of them.", "check_against_measurements": "We found no measured energy of solution or charge level to check these against. Ten ions' bonds in silica, two silicate glasses and As₂Se₃ were a mean of 3.7% from those in X-ray absorption, and mostly too long, which missed our mark of 3%. The measured ions have compensating charges nearby, which these lack, and six are in a glass of another composition.", "known_errors": "Cells scatter by a median 0.14 eV, and in 10 trials another seed's first search moved the stablest energy by a mean of 0.15 eV (each about 6% of a typical one), and at worst by 0.65 eV. In cells four times as large, 9 energies at charge +1 moved by a mean of 0.02 eV (about 1%), 16 at +2 by 0.10 eV (2%), and 10 at higher charges by 0.25 eV (5%), and at worst by 0.53 eV. About a tenth of charged sites have a potential that is centred away from the guest, and can be further off. VASP's r²SCAN, at the same structures, differed from 21 energies of solution by a mean of 0.04 eV (1.5%). A search twice as hard found a site over 0.1 eV lower for 16 of 81 charges, and ended that much higher for 3. Real films have rarer and deeper sites, and other defects, than a few small cells do, and their density may differ.", "film_alone": {"atoms_in_a_cell": {"Si": 52, "N": 56, "H": 16}, "density_g_per_cm3": 2.63, "r²SCAN_permittivity_at_Γ_as_a_median_of_three_cells": {"static": 7.06, "optical": 4.07}, "gap_at_Γ_eV": {"r²SCAN": 2.62, "r²SCAN+rVV10": 2.59, "PBEsol": 2.21, "HSE06": 3.29, "DD-PBE0": 4.03}, "flaws_summed_over_these_cells": {"Si with 3 bonds": 2}}, "definitions": "An energy of solution is that of moving one atom from its own crystal (fcc La, relaxed in each semilocal method on a dense mesh), or from the vacuum, to the lowest site found in a cell. Any electrons go to or from the middle of that method's gap. A real contact sets another Fermi level, and each eV higher adds the charge × 1 eV, so a negative energy needn't mean that the metal dissolves. A charge is the whole cell's, and needn't be the guest's oxidation state. Its images are corrected by Kumagai and Oba's scheme. Charges from 0 to +3 were tried. A learned potential relaxed over 100 starts in a cell, in its voids and its bonds, and at each charge r²SCAN relaxed the lowest few and some others. The guest replaces no atom, so a slow reaction with the film could end lower. A charge has values only if r²SCAN leaves no loose electron, hole or spin in the film in at least half of the cells, though the film's own bonds may take up or give a pair of electrons. A level under 0 or over the gap lies in a band. Two of the film's atoms count as bonded up to 0.33 Å over their covalent radii's sum, unless both are Si, Ge, B or P and they share two or more N, O or C neighbours. A bond is listed as broken or made only if their distance also changes by over 0.5 Å, and a metal's contacts with metals, Si or Ge aren't listed.", "stablest_charge_at_mid-gap": {"r²SCAN": "+1", "r²SCAN+rVV10": "+1", "PBEsol": "+1", "HSE06": "+1", "DD-PBE0": "+1"}, "its_mean_energy_of_solution_eV": {"from_its_crystal": {"r²SCAN": -1.43, "r²SCAN+rVV10": -1.7, "PBEsol": -1.28}, "from_the_free_atom": {"r²SCAN": -5.36, "r²SCAN+rVV10": -5.92, "PBEsol": -6.03, "HSE06": -5.09, "DD-PBE0": -5.11}}, "references'_moments_μB": {"the_free_atom": {"r²SCAN": 3.0, "r²SCAN+rVV10": 3.0, "PBEsol": 1.0, "HSE06": 1.0, "DD-PBE0": 1.0}}, "mean_charge_levels_over_the_valence_edge_eV": {"r²SCAN": {"+3/+1": 0.22}, "r²SCAN+rVV10": {"+3/+1": 0.22}, "PBEsol": {"+3/+1": 0.17}, "HSE06": {"+3/+1": 0.72}, "DD-PBE0": {"+3/+1": 1.09}}, "methods_agree_on": {"the_stablest_charge": true, "the_sign_from_its_crystal": true, "the_sign_from_the_free_atom": true}, "by_charge": {"+1": {"mean_from_its_crystal_eV": {"r²SCAN": -1.43, "r²SCAN+rVV10": -1.7, "PBEsol": -1.28}, "mean_from_the_free_atom_eV": {"r²SCAN": -5.36, "r²SCAN+rVV10": -5.92, "PBEsol": -6.03, "HSE06": -5.09, "DD-PBE0": -5.11}, "r²SCAN_lowest_sites": {"cell 1": {"from_its_crystal_eV": -1.69, "charge_correction_in_that_eV": 0.31, "film's_bonds_changed": {"broken": {"Si–N": 2, "N–H": 1}, "made": {"Si–N": 1, "Si–H": 1}}, "neighbours_Å": "N 2.41, N 2.53, N 2.62, H 2.62, H 2.73, H 2.76, H 2.87, N 2.89, N 2.96, N 3.00", "cell's_moment_μB": 0, "atoms_within_3.6_Å_of_the_guest_xyz": "N 1.73 1.54 0.66; N 0.32 -1.76 -1.79; N 1.96 -1.72 0.17; H -1.48 -2.12 0.41; H 1.70 -0.29 2.11; H -2.73 -0.30 -0.22; H -2.26 1.62 -0.72; N 0.23 1.36 -2.54; N -1.26 0.49 2.63; N -0.24 2.99 -0.13; H -0.32 0.30 2.98; H -0.70 1.16 -2.91; Si 2.00 -2.07 -1.58; Si -2.75 -1.81 -0.28; Si 2.88 -0.87 1.41; Si 0.95 2.96 1.21; Si 1.13 -3.07 0.96; Si -1.12 -1.83 -2.65; Si 0.43 2.92 -1.75; H -0.04 -3.45 0.16; H -1.47 -0.46 -3.10; N 0.51 -2.44 2.46; Si 2.93 1.87 -0.48; Si -1.94 2.95 -0.08"}, "cell 2": {"from_its_crystal_eV": -1.18, "charge_correction_in_that_eV": 0.33, "film's_bonds_changed": {"broken": {"N–H": 1}, "made": {"Si–H": 1}}, "neighbours_Å": "H 2.13, N 2.22, H 2.53, N 2.85, N 2.87, N 2.88, N 2.96, N 3.24", "cell's_moment_μB": 0, "atoms_within_3.6_Å_of_the_guest_xyz": "H -1.63 -0.13 1.38; N 0.19 2.15 -0.54; H 2.39 -0.83 0.19; N 0.38 -1.44 -2.43; N -1.63 -2.24 -0.73; N 1.14 1.89 1.84; N -1.95 0.00 -2.22; H 2.10 1.72 1.52; Si -1.35 -1.61 -2.33; Si 0.26 3.06 0.87; H -0.56 0.04 3.17; N 2.43 0.18 -2.14; Si 1.13 -0.02 -3.18; N -2.79 1.85 0.56; N 0.15 1.40 -3.10; Si 3.01 -1.12 -1.15; Si 0.46 2.74 -2.07; Si -3.29 0.22 1.12"}}}, "+2": {"mean_from_its_crystal_eV": {"r²SCAN": -0.06, "r²SCAN+rVV10": -0.37, "PBEsol": -0.21}, "mean_from_the_free_atom_eV": {"r²SCAN": -3.99, "r²SCAN+rVV10": -4.59, "PBEsol": -4.95, "HSE06": -3.82, "DD-PBE0": -3.84}, "r²SCAN_lowest_sites": {"cell 1": {"from_its_crystal_eV": -0.29, "charge_correction_in_that_eV": 1.14, "film's_bonds_changed": "none", "neighbours_Å": "H 2.50, N 2.52, N 2.79, N 2.81, N 2.89, N 2.92, N 3.14, N 3.21", "cell's_moment_μB": 1.0, "guest's_Hirshfeld_moment_μB": 0.27, "atoms_within_3.6_Å_of_the_guest_xyz": "H 1.18 1.71 -1.39; N -2.34 0.92 0.07; N -0.53 0.44 2.70; N -0.57 -2.75 -0.10; N 2.02 0.63 1.98; N 0.96 -1.86 2.05; N 0.82 2.90 0.85; Si 0.97 -0.38 2.96; Si -2.94 -0.12 -1.21; N 0.77 -2.08 -2.32; H 2.02 -2.50 -0.18; Si -0.47 -2.81 1.64; Si -2.23 -2.31 -0.82; Si 0.90 -3.09 -0.95; N -1.90 -1.99 2.10; H 2.95 0.26 1.79; Si -2.31 2.63 -0.28; Si 1.49 3.09 -0.77"}, "cell 2": {"from_its_crystal_eV": 0.17, "charge_correction_in_that_eV": 1.06, "film's_bonds_changed": {"broken": {"Si–N": 1}}, "neighbours_Å": "N 2.54, N 2.55, N 2.56, N 2.69, N 2.75, H 2.79, N 2.81, N 3.03, N 3.07, N 3.31", "cell's_moment_μB": 1.0, "guest's_Hirshfeld_moment_μB": 0.01, "atoms_within_3.6_Å_of_the_guest_xyz": "N 0.47 0.69 -2.40; N 0.56 -1.88 -1.64; N -0.87 2.26 -0.82; N -0.41 2.00 1.76; N 1.79 -1.87 0.93; H -2.70 -0.66 -0.20; N 0.16 -0.34 2.79; Si 1.48 -0.64 -2.50; N 2.73 -0.27 -1.29; N 2.18 1.33 1.69; Si -0.02 3.09 0.45; Si 0.82 1.31 2.74; Si 1.03 -2.98 -0.32; Si -2.71 -0.38 -1.67; Si -0.99 -1.85 -2.47; N -1.86 -1.98 1.89; Si -0.15 2.29 -2.54; Si 3.25 -1.07 0.20; H 2.28 2.25 1.27; H 1.41 3.16 0.08; Si 1.24 -1.78 2.74; Si -1.61 -0.72 3.02; N -0.50 -3.50 0.26"}}}, "+3": {"mean_from_its_crystal_eV": {"r²SCAN": 0.74, "r²SCAN+rVV10": 0.44, "PBEsol": 0.58}, "mean_from_the_free_atom_eV": {"r²SCAN": -3.19, "r²SCAN+rVV10": -3.77, "PBEsol": -4.16, "HSE06": -3.24, "DD-PBE0": -3.27}, "r²SCAN_lowest_sites": {"cell 1": {"from_its_crystal_eV": 0.39, "charge_correction_in_that_eV": 2.29, "film's_bonds_changed": "none", "neighbours_Å": "H 2.29, N 2.63, N 2.68, N 2.74, N 2.81, N 2.82, N 2.85, N 2.88, N 2.95", "cell's_moment_μB": 0, "lowest_empty_level": {"over_the_film's_valence_edge_eV": 0.52, "share_on_the_guest": 0.89}, "atoms_within_3.6_Å_of_the_guest_xyz": "H -1.44 1.25 -1.27; N -1.45 -1.45 -1.65; N 0.76 1.46 2.11; N 0.77 -1.20 2.33; N 0.90 -2.59 -0.58; N 2.74 -0.13 0.69; N 0.93 -0.79 -2.57; N -1.37 -2.36 0.92; N 1.77 2.34 -0.35; Si 2.29 1.51 1.13; Si -0.81 -2.83 -0.68; Si -0.70 -1.02 -3.18; Si -0.28 -2.63 2.29; Si 1.73 -2.27 -2.05; Si 2.54 -1.31 2.05; Si 0.70 0.20 3.48"}, "cell 2": {"from_its_crystal_eV": 1.08, "charge_correction_in_that_eV": 2.32, "film's_bonds_changed": "none", "neighbours_Å": "H 2.45, N 2.46, N 2.68, N 2.79, N 2.85, N 3.06", "cell's_moment_μB": 0, "lowest_empty_level": {"over_the_film's_valence_edge_eV": -0.02, "share_on_the_guest": 0.95}, "atoms_within_3.6_Å_of_the_guest_xyz": "H 2.37 -0.60 0.02; N -0.03 2.34 -0.75; H -1.05 2.29 -0.86; N -1.57 -1.98 -0.87; N 1.16 2.00 1.56; N 0.42 -1.19 -2.55; N -1.91 0.26 -2.38; Si -1.31 -1.36 -2.50; H 2.15 1.91 1.29; H -0.69 0.39 3.15; Si 0.25 3.26 0.73; N 2.43 0.45 -2.28; Si 3.03 -0.89 -1.34; N -2.73 2.03 0.40; H 1.34 -2.30 2.18; H -1.05 -2.36 2.32; Si 1.16 0.23 -3.35; N 0.25 0.39 3.56"}}}}, "charges_with_no_value": {"0": "In r²SCAN an electron lies in the film, away from the guest, in most or all of the cells."}, "notes_on_the_results": {"doubts": ["At charge +2 in cell 2, in r²SCAN, r²SCAN+rVV10, PBEsol, HSE06 and DD-PBE0, much of the spin lies in the film, away from the guest."]}, "run_times": ["the guest's starting places, by geometry alone, 2 runs: 11 s each on 4 vCPUs (AMD EPYC).", "relaxations with a learned potential, and not DFT, 16 runs (125 atoms): 6 to 28 s each on one shared H100.", "relaxations at each charge, in r²SCAN at the searches' cutoff, in our DFT code, 2 runs (125 atoms): 1,440 to 2,241 s each on 16 vCPUs (Intel Xeon, Intel Xeon 6975P-C).", "single points in r²SCAN, then r²SCAN+rVV10, then PBEsol, with the search for lower states, in our DFT code, 8 runs (124 to 125 atoms): 68 to 440 s each on 8 vCPUs (AMD EPYC, AMD EPYC 9755, Intel Xeon).", "single points in HSE06, then DD-PBE0, with the search for lower states, in our DFT code, 2 runs (124 atoms): 13 to 14 s each on one H200.", "single points in HSE06, then DD-PBE0, with the search for lower states, in our DFT code, 6 runs (125 atoms): 15 to 34 s each on one H100.", "relaxations of the film with the guest taken out, in r²SCAN at the searches' cutoff, in our DFT code, 2 runs (124 atoms): 177 to 193 s each on 4 vCPUs (AMD EPYC, AMD EPYC 9755).", "single points in r²SCAN, with the search for lower states, in our DFT code, 2 runs (124 atoms): 159 to 177 s each on 8 vCPUs (AMD EPYC 9755, Intel Xeon).", "the free atom in r²SCAN, in our DFT code (1 atoms): 119 s on 8 vCPUs (AMD EPYC).", "the free atom in r²SCAN+rVV10, in our DFT code (1 atoms): 150 s on 8 vCPUs (AMD EPYC).", "the free atom in PBEsol, in our DFT code (1 atoms): 238 s on 8 vCPUs (AMD EPYC).", "the free atom in HSE06, in our DFT code (1 atoms): 66 s on 8 vCPUs (AMD EPYC).", "the free atom in DD-PBE0, in our DFT code (1 atoms): 72 s on 8 vCPUs (AMD EPYC).", "the guest's own crystal, relaxed in r²SCAN, in our DFT code (1 atoms): 37 s on 8 vCPUs (AMD EPYC).", "the guest's own crystal, relaxed in r²SCAN+rVV10, in our DFT code (1 atoms): 22 s on 8 vCPUs (AMD EPYC).", "the guest's own crystal, relaxed in PBEsol, in our DFT code (1 atoms): 11 s on 8 vCPUs (AMD EPYC)."]}